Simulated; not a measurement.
{"formula": "Ba3Sr9Al4O16F4", "space_group": "P422", "property": "large polarons", "method": {"name": "r²SCAN, by Fröhlich's model and Feynman's solution of it, from the band masses, the Born charges and the vibrations at Γ", "program": "dft", "known_error": "In our tests on six simple semiconductors and halides, the electrons' coupling lay within 20% of the value that follows from measurements in five (listed by Devreese, arXiv:cond-mat/0004497) and was half of it in CuCl (whose measured phonon we took from memory), and holes, edges of d or f bands and compounds of Pb, Bi or Po weren't tested."}, "notes": ["Masses are in electron masses, at the polar phonons' energy from each band edge, and α is the Fröhlich coupling. The model leaves out short-range forces, which can trap a carrier whatever its α.", "The remaining notes are on the crystal's structure and ground state.", "The gap in r²SCAN is typically 20 to 30% too narrow, by our tests."], "caution": "Some of these results are doubtful; see the notes after them.", "values": {"electron_frohlich_coupling": null, "electron_polaron_binding_meV": null, "electron_polaron_mass_m_e": null, "hole_frohlich_coupling": 6.09, "hole_polaron_binding_meV": null, "hole_polaron_mass_m_e": null, "mean_longitudinal_polar_phonon_meV": 51}, "structure": {"cell": {"a": 6.868, "c": 11.187}, "sites": [["Ba", "1a", 0, 0, 0], ["Ba", "1b", 0, 0, 0.5], ["Ba", "1c", 0.5, 0.5, 0], ["Sr", "1d", 0.5, 0.5, 0.5], ["Sr", "8p", 0.1694, 0.3322, 0.2512], ["Al", "2e", 0.5, 0, 0], ["Al", "2f", 0.5, 0, 0.5], ["O", "8p", 0.1396, 0.3616, 0.8963], ["O", "8p", 0.1429, 0.3633, 0.6024], ["F", "2g", 0, 0, 0.2515], ["F", "2h", 0.5, 0.5, 0.2567]], "relaxed_in": "r²SCAN", "starting_structure": "a calculated one from the Materials Project"}, "ground_state": {"method": "r²SCAN", "program": "dft", "energy_above_hull_meV_per_atom": 0, "magnetic_order": "none"}, "notes_on_the_results": {"notes": ["ε∞ is 3.28 and ε₀ is 14.7, and 1/ε∞ − 1/ε₀, as a mean over directions, is 0.237. The longitudinal polar modes that screen most lie between 35 and 96 meV.", "Electrons, at Γ: the conductivity mass is 0.41, and α uses ⟨√m⟩² = 0.41. Summed over the polar modes, α is 2.58, and with a mean phonon of 51 meV the length √(ħ/2mω) is 13.5 Å. The polaron is bound by 135 meV, and its mass is 0.69. None of these numbers for the electrons counts as a value, since in r²SCAN another valley at M, or a flat stretch of the band, lies within 0.05 eV of their edge, and the model leaves that out.", "Holes, at M: the conductivity mass is 2.0, and α uses ⟨√m⟩² = 2.3, over 2 bands. Summed over the polar modes, α is 6.09, and with a mean phonon of 50 meV the length √(ħ/2mω) is 5.7 Å. The polaron is bound by 344 meV, and its mass is 21. The bands' mixing, which is left out, would make the polaron heavier. By direction and band, the masses run from about 1.4 to 7.0 or more, so one mass stands for them only roughly. The polaron's binding and mass count as no value, since so strongly coupled a carrier may well trap itself and hop, which a large polaron's model doesn't describe."]}, "run_times": {"this_property": ["r²SCAN DFPT Γ-point phonons, permittivity and Born charges with their ground state (36 atoms, 16 k-points, further k-points of its own for the field's response): 84 s on 16 vCPUs (AMD EPYC).", "r²SCAN single point with band energies, 4 runs (36 atoms, 16 k-points): from 14 s (bands at 12 k-points) to 39 s (bands at 49 k-points) on 16 vCPUs (AMD EPYC), summing to 93 s.", "r²SCAN single point with band energies (36 atoms, 16 k-points, bands at 1 k-point): 19 s on 4 vCPUs (AMD EPYC).", "Together these used 48 vCPU-minutes."]}}